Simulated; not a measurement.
{"formula": "HgIn4P4S", "space_group": "R3m", "property": "surface energy and band edges", "of": {"face": "(0 1 -1 20)", "terminations": ["In4P4S, with Hg at 0.11 Å beneath it as cut", "Hg, with In4P4S at 0.11 Å beneath it as cut"]}, "method": {"name": "r²SCAN+rVV10 on a slab, with HSE06 for the band edges that are marked so", "program": "dft", "known_error": "In our tests on ten faces, ionisation energies were on average 0.4 eV off in HSE06 and 0.8 in r²SCAN, and up to 1.1 and 1.7 too low (MgO), and seven faces' affinities 0.3 and 0.4 eV off on average, and up to 0.9 and 1.2; the surface energy is untested."}, "notes": ["The cut breaks 5.7 In–P (2.54 to 2.56 Å), 0.8 Hg–P (2.46 Å), 0.8 Hg–S (2.63 Å) and 0.8 In–S (2.48 Å) bonds per nm², for the two new faces together.", "The slab's two sides differ, so its energy and stress are their means, and any pair of numbers is in the order of the terminations.", "The slab is bare and stoichiometric. A learned potential (PET-OMat) chose its cut and starting positions, from which r²SCAN+rVV10 relaxed it, with its middle held. A reconstruction may have been missed.", "The values leave out spin–orbit coupling.", "The remaining notes are on the crystal's structure and ground state.", "Without spin–orbit coupling, a narrow gap in r²SCAN+rVV10 of a compound of Sb, Te, Hg or Tl can be too wide as well as too narrow."], "values": {"mean_surface_energy_J_per_m2": 0.77, "ionisation_energy_eV": [5.61, 5.33], "electron_affinity_eV": [4.84, 4.57], "ionisation_energy_hse06_eV": [5.8, 5.53], "electron_affinity_hse06_eV": [4.63, 4.36], "mean_tensile_surface_stress_averaged_over_directions_N_per_m": 0.5, "outer_atoms_move_out_from_slab_middle_A": [{"S": 0.2, "In": {"least": -0.57, "greatest": -0.43}, "P": 0.22}, {"Hg": -0.74}]}, "structure": {"cell": {"a": 4.158, "c": 51.099}, "sites": [["Hg", "3a", 0, 0, 0], ["In", "3a", 0, 0, 0.1974], ["In", "3a", 0, 0, 0.3976], ["In", "3a", 0, 0, 0.5969], ["In", "3a", 0, 0, 0.7975], ["P", "3a", 0, 0, 0.0481], ["P", "3a", 0, 0, 0.2474], ["P", "3a", 0, 0, 0.4477], ["P", "3a", 0, 0, 0.8475], ["S", "3a", 0, 0, 0.6455]], "relaxed_in": "r²SCAN+rVV10", "starting_structure": "a calculated one, made by putting other elements into a structure from the Materials Project or the Crystallography Open Database and relaxing it with the learned potential PET-OMat", "slab": {"atoms": 80, "thickness_A": 16.7, "surface_cell": {"a": 4.16, "b": 29.44, "gamma": 90.0}}}, "ground_state": {"method": "r²SCAN+rVV10", "program": "dft", "energy_above_hull_meV_per_atom": 26, "magnetic_order": "none"}, "run_times": {"this_property": ["The learned potential PET-OMat, first guess at the structure, which DFT may not use (10 atoms): 15 s on 4 vCPUs (AMD EPYC).", "The learned potential PET-OMat, screening and relaxations of candidate slabs, 5 runs (at most 128 atoms): from 35 s (1 face) to 7.9 min (14 faces) on 16 vCPUs, summing to 13 min.", "r²SCAN+rVV10 relaxation in a fixed cell, 4 runs (cell with vacuum): from 65 s (50 atoms, 6 k-points, 5 steps) to 2.7 min (80 atoms, 6 k-points, 7 steps) on 16 vCPUs (AMD EPYC), summing to 7.5 min.", "r²SCAN+rVV10 single point, 30 runs: from 16 s (10 atoms, 119 k-points) to 14 min (100 atoms, 28 k-points, cell with vacuum) on 16 vCPUs (AMD EPYC), summing to 77 min.", "r²SCAN+rVV10 single point (10 atoms, 136 k-points): 42 s on 4 vCPUs (AMD EPYC).", "r²SCAN+rVV10 single point with band energies, 2 runs (80 atoms, cell with vacuum): 2.6 min (7 k-points, bands at 15 k-points) and 3.5 min (8 k-points, bands at 17 k-points) on 16 vCPUs (AMD EPYC).", "r²SCAN+rVV10 single point with band energies (10 atoms, 100 k-points, bands at 1 k-point): 13 s on 4 vCPUs (AMD EPYC).", "HSE06 single point with band energies (10 atoms, 100 k-points, bands at 1 k-point): 56 s on 16 vCPUs (AMD EPYC).", "HSE06 single point, 2 runs (50 atoms, cell with vacuum): 18 min (3 k-points) and 41 min (4 k-points) on 16 vCPUs (AMD EPYC).", "Together these used 44 vCPU-hours.", "These runs were for 9 cuts of its faces together."]}}